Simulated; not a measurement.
{"formula": "CuF2", "space_group": "P2_1/c", "property": "phonon spectrum", "method": {"name": "harmonic phonons by finite displacements in r²SCAN", "program": "The DFT code for the forces and phonopy 4.13 for the interpolation, with our own scripts for the force constants and sums", "known_error": "In our tests of r²SCAN on magnetic insulators, mostly with a U, the highest optical frequency at Γ, without any longitudinal shift, was typically 1% from the measured one and at worst 35% (17 crystals), and the entropy, which lacks the spins' part, up to 22% too low (4)."}, "notes": ["The force constants are from frozen waves at 8 distinct wavevectors, on a superlattice that is at least 6 Å across.", "The LO–TO splitting is from Born charges and ε∞ found by perturbation theory with PBEsol+U, on the crystal as relaxed in PBEsol+U, with a U of 7 eV on Cu, so the longitudinal modes and the highest frequency are less sure than the rest.", "The optical frequencies at Γ are without the shift of the longitudinal modes.", "On a superlattice under 10 Å across the displacements may be off by 5% or more, since it has few of the long waves on which they rest.", "The sums over the modes are given whether or not the crystal survives to each temperature, and leave out anharmonicity, thermal expansion and the spins' part.", "An instability between the calculated wavevectors could be missed, as could a weak one to a uniform strain.", "The Debye temperature is that of a Debye spectrum with the same mean frequency, and can lie far from the usual one, which rests on the sound waves.", "The dispersion's lines are in the reciprocal axes of the conventional cell, and run from Γ up to the wave that doubles the primitive cell. A point with * is interpolated, which is least sure for the lowest branches, and can make a real mode imaginary. At ζ = 0 the longitudinal modes have their shift for that direction. On a superlattice under 10 Å across, a low mode with * can be off by half or more, as one was in our test of HfVGe.", "Wavevectors q are in the reciprocal axes of the conventional cell.", "The remaining notes are on the crystal's structure and ground state.", "r²SCAN can choose the wrong magnetic order, or give one to a crystal that really has none."], "caution": "The crystal's structure or ground state is in some doubt; see the notes after the results.", "structure": {"cell": {"a": 3.331, "b": 4.528, "c": 5.303, "beta": 120.58}, "sites": [["Cu", "2a", 0, 0, 0], ["F", "4e", 0.2483, 0.1993, 0.7904]], "relaxed_in": "r²SCAN", "starting_structure": "a measured one from the Crystallography Open Database"}, "values": {"has_imaginary_modes": false, "highest_frequency_cm-1": 601, "optical_frequencies_at_gamma_cm-1": [67, 133, 179, 212, 221, 225, 239, 257, 284, 362, 364, 367, 496, 507, 538], "highest_longitudinal_frequency_at_gamma_cm-1": 601, "frequencies_at_zone_boundary_cm-1": {"q = (1/2, 0, 0)": [71, 90, 120, 145, 147, 177, 197, 202, 229, 255, 280, 315, 336, 368, 411, 508, 520, 534], "q = (1/2, 1/2, 0)": [81, 81, 122, 122, 150, 150, 201, 201, 240, 240, 299, 299, 363, 363, 453, 453, 532, 532], "q = (0, 0, 1/2)": [84, 84, 112, 112, 172, 172, 184, 184, 253, 253, 283, 283, 311, 311, 455, 455, 562, 562], "q = (0, 1/2, 0)": [88, 88, 110, 110, 142, 142, 213, 213, 237, 237, 295, 295, 309, 309, 453, 453, 562, 562], "q = (0, 1/2, 1/2)": [88, 88, 109, 109, 157, 157, 166, 166, 257, 257, 267, 267, 377, 377, 496, 496, 499, 499], "q = (1/2, 1/2, 1/2)": [108, 108, 138, 138, 157, 157, 183, 183, 252, 252, 262, 262, 392, 392, 458, 458, 527, 527], "q = (1/2, 0, 1/2)": [121, 121, 128, 128, 176, 176, 191, 191, 228, 228, 327, 327, 348, 348, 456, 456, 525, 525]}, "dispersion_cm-1": {"(ζ, 0, 0)": {"ζ = 0": [0, 0, 0, 67, 133, 212, 221, 225, 231, 245, 257, 284, 364, 367, 444, 499, 507, 538], "ζ = 1/8*": [27, 36, 62, 78, 136, 208, 216, 227, 230, 240, 265, 286, 358, 366, 440, 503, 508, 538], "ζ = 1/4*": [50, 68, 98, 114, 140, 198, 207, 215, 233, 239, 285, 287, 347, 364, 431, 508, 511, 536], "ζ = 3/8*": [66, 87, 114, 141, 143, 185, 199, 203, 230, 249, 284, 306, 338, 366, 418, 508, 518, 535], "ζ = 1/2": [71, 90, 120, 145, 147, 177, 197, 202, 229, 255, 280, 315, 336, 368, 411, 508, 520, 534]}, "(0, ζ, 0)": {"ζ = 0": [0, 0, 0, 67, 142, 179, 212, 221, 239, 249, 257, 284, 362, 364, 377, 496, 538, 594], "ζ = 1/8*": [23, 36, 39, 75, 139, 177, 214, 220, 237, 246, 262, 284, 348, 358, 393, 492, 540, 591], "ζ = 1/4*": [47, 69, 76, 93, 129, 170, 217, 218, 233, 243, 273, 285, 328, 346, 414, 482, 545, 584], "ζ = 3/8*": [68, 96, 99, 107, 124, 158, 214, 217, 233, 240, 287, 288, 311, 328, 435, 469, 553, 573], "ζ = 1/2": [88, 88, 110, 110, 142, 142, 213, 213, 237, 237, 295, 295, 309, 309, 453, 453, 562, 562]}, "(0, 0, ζ)": {"ζ = 0": [0, 0, 0, 67, 133, 200, 212, 221, 225, 252, 257, 284, 364, 365, 367, 507, 538, 590], "ζ = 1/8*": [20, 36, 47, 77, 130, 198, 207, 220, 228, 249, 264, 283, 342, 363, 387, 503, 541, 588], "ζ = 1/4*": [41, 69, 87, 103, 119, 192, 198, 213, 237, 249, 277, 281, 320, 350, 409, 491, 546, 581], "ζ = 3/8*": [63, 95, 105, 108, 139, 185, 189, 198, 247, 252, 279, 292, 299, 331, 432, 475, 553, 572], "ζ = 1/2": [84, 84, 112, 112, 172, 172, 184, 184, 253, 253, 283, 283, 311, 311, 455, 455, 562, 562]}}, "density_of_states": {"bin_width_cm-1": 40, "percent_of_modes": [1, 4, 12, 13, 10, 10, 9, 9, 5, 5, 3, 4, 5, 9, 1]}, "mean_frequency_cm-1": 270, "mean_frequency_by_element_cm-1": {"Cu": 214, "F": 299}, "debye_temperature_of_the_mean_frequency_K": 519, "widest_gap_cm-1": 0, "zero_point_energy_meV_per_atom": 50.3, "vibrational_free_energy_meV_per_atom": {"50 K": 50, "100 K": 48, "200 K": 36, "298 K": 14, "600 K": -90, "1000 K": -285}, "vibrational_entropy_J_per_K_mol_atoms": {"50 K": 1.8, "100 K": 6.7, "200 K": 16.7, "298 K": 24.5, "600 K": 40.5, "1000 K": 52.9}, "isochoric_heat_capacity_J_per_K_mol_atoms": {"50 K": 4.1, "100 K": 10.5, "200 K": 18.0, "298 K": 21.2, "600 K": 23.9, "1000 K": 24.5}, "isochoric_specific_heat_at_298_K_J_per_g_K": 0.625, "mean_on_site_force_constant_N_per_m": {"Cu": 238, "F": 123}, "rms_displacement_along_one_axis_at_298_K_Å": {"Cu": 0.097, "F": 0.12}, "rms_displacement_along_one_axis_at_0_K_Å": {"Cu": 0.043, "F": 0.064}, "rms_displacement_by_axis_at_298_K_Å": {"Cu": {"a": 0.093, "b": 0.102, "c": 0.082}, "F": {"a": 0.111, "b": 0.125, "c": 0.107}}}, "measured": ["The measured heat capacity is 21.83 J/(K·mol of atoms), at 298.15 K, by low-temperature calorimetry (Boo and Stout, The Journal of Chemical Physics, 1979).", "The measured standard entropy is 25.81 J/(K·mol of atoms), at 298.15 K, by low-temperature calorimetry (Boo and Stout, The Journal of Chemical Physics, 1979).", "A measured heat capacity is at constant pressure, and so tends to lie above one at constant volume. It also includes any share of the spins and of the conduction electrons.", "A measured entropy includes any share of the spins and of the conduction electrons, and what expansion adds, which a value at a fixed volume leaves out.", "Measured: heat capacity 65.6 J/(mol K), or 21.9 J/(K·mol of atoms) (monoclinic, 298 K).", "Measured: heat capacity 65.55 J/(mol K) (298 K).", "Measured: heat capacity 65.6 J/(mol K) (monoclinic, 298 K).", "Measured: standard entropy 77.4 J/(mol K) (monoclinic, 298 K)."], "ground_state": {"method": "r²SCAN", "program": "dft", "energy_above_hull_meV_per_atom": 0, "magnetic_order": "antiferromagnetic"}, "notes_on_the_results": {"notes": ["The zone's boundary is listed only where a wave doubles the cell. The softest mode there has 65% of its kinetic energy on Cu and 35% on F, and moves the atoms mostly along c.", "The spectrum has no gap wider than 6 cm⁻¹.", "The forces are those of its calculated antiferromagnetic order at 0 K.", "The remaining notes are on the crystal's structure and ground state.", "Only estimates put some other structures of this formula higher, so one may still be lower. They rest partly on a stored DFT result in the DFT code's r²SCAN, and partly on a structure that a learned potential relaxed, and DFT didn't.", "Without a U, the gap in r²SCAN of a compound with moments on an open d shell can be several times too narrow."]}, "run_times": {"this_property": ["r²SCAN single point (12 atoms, 160 k-points, spin-polarised): 25 s on 4 vCPUs (AMD EPYC).", "r²SCAN single point, 53 runs (spin-polarised): from 10 s (12 atoms, 160 k-points) to 39 s (24 atoms, 80 k-points) on 16 vCPUs, summing to 17 min.", "PBEsol+U single point, 5 runs (12 atoms, spin-polarised): from 7 s (36 k-points, light settings) to 24 s (294 k-points) on 4 vCPUs (AMD EPYC), summing to 63 s.", "PBEsol+U search for the lowest filling of the orbitals, 2 runs (12 atoms, 24 k-points, spin-polarised, light settings): 6 to 12 s each on 4 vCPUs (AMD EPYC).", "PBEsol+U relaxation (12 atoms, 72 k-points, spin-polarised, 7 steps): 12 s on 16 vCPUs (AMD EPYC).", "PBEsol+U single point with band energies, 2 runs (12 atoms, 294 k-points, spin-polarised): 7 s (bands at 34 k-points) and 13 s (bands at 153 k-points) on 16 vCPUs (AMD EPYC).", "PBEsol+U DFPT permittivity and Born charges with their ground state (12 atoms, 72 k-points, spin-polarised): 64 s on 16 vCPUs (AMD EPYC).", "phonopy, phonon spectrum and thermal properties from given force constants (6 atoms): 3 s on 4 vCPUs (AMD EPYC).", "phonopy, phonon density of states from given force constants (6 atoms): 3 s on 4 vCPUs (Intel Xeon).", "phonopy, phonon dispersion from given force constants (6 atoms): 2 s on 4 vCPUs (Intel Xeon).", "Together these used 5.0 vCPU-hours."]}}